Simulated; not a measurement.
{"formula": "AsO2", "space_group": "Pnma", "property": "Seebeck coefficient against doping and temperature", "of": {"carriers": "holes"}, "method": {"name": "Boltzmann equation at a constant relaxation time, on r²SCAN's bands with spin–orbit coupling and without rVV10", "program": "Our DFT code and BoltzTraP2 26.3.1", "known_error": "In our only tests with gaps over 1 eV in r²SCAN, on three oxides and TiCoSb, whose gaps reach 2.2 eV, it fell short of all 14 measured coefficients, typically by a third. Our checks add no k-points between the lines that a note describes, so a value can occasionally be off by several times what they show, above all where many bands cross near an edge, as in a supercell."}, "notes": ["Each mass is that of one parabolic band with as many holes and the same conductivity or Seebeck coefficient.", "The values without an axis are for grains of all orientations side by side.", "While one sign of carrier conducts, the coefficient depends on how the relaxation time changes with energy, and not on its length. The second set of values has scattering in proportion to the density of states, which in doped crystals missed measurements by more, nearly always falling short, and sometimes had the wrong sign.", "Doping only moves the Fermi level in the static crystal's bands, which is crude at 10²¹ per cm³. Phonon drag and polarons are left out, and whether the crystal can be so doped or so heated isn't calculated.", "The remaining notes are on the crystal's structure and ground state.", "The gap in r²SCAN+rVV10 is typically 20 to 30% too narrow, by our tests."], "caution": "Some of these results are doubtful; see the notes after them.", "values": {"net_doping_per_cm3": [1e+18, 1e+19, 1e+20, 1e+21], "seebeck_coefficient_microvolt_per_K": {"300 K": [738, 540, 341, 147], "600 K": [796, 598, 399, 202], "900 K": [835, 636, 438, 240]}, "seebeck_coefficient_with_scattering_by_density_of_states_microvolt_per_K": {"300 K": [719, 521, 323, 125], "600 K": [771, 573, 374, 175], "900 K": [806, 608, 410, 211]}, "seebeck_coefficient_by_axis_microvolt_per_K": {"a": {"300 K": [741, 542, 344, 149], "600 K": [792, 594, 395, 196], "900 K": [820, 622, 423, 223]}, "b": {"300 K": [728, 530, 331, 134], "600 K": [788, 589, 391, 194], "900 K": [838, 639, 441, 246]}, "c": {"300 K": [763, 564, 367, 177], "600 K": [840, 642, 444, 248], "900 K": [881, 683, 485, 288]}}, "conductivity_over_relaxation_time_1e18_per_ohm_m_s": {"300 K": [0.0076, 0.076, 0.75, 7.1], "600 K": [0.0057, 0.057, 0.57, 5.3], "900 K": [0.0042, 0.042, 0.41, 3.9]}, "conductivity_over_relaxation_time_by_axis_1e18_per_ohm_m_s": {"a": {"300 K": [0.012, 0.12, 1.2, 12], "600 K": [0.0094, 0.094, 0.93, 8.7], "900 K": [0.0066, 0.066, 0.65, 6.1]}, "b": {"300 K": [0.0083, 0.083, 0.82, 7.4], "600 K": [0.0057, 0.057, 0.57, 5.1], "900 K": [0.0041, 0.041, 0.41, 3.8]}, "c": {"300 K": [0.002, 0.02, 0.2, 2.0], "600 K": [0.002, 0.02, 0.2, 2.0], "900 K": [0.0018, 0.018, 0.18, 1.8]}}, "fermi_level_below_the_valence_band_top_eV": {"300 K": [-0.17, -0.11, -0.05, 0.03], "600 K": [-0.39, -0.27, -0.15, -0.02], "900 K": [-0.63, -0.45, -0.27, -0.08]}, "conductivity_mass_in_electron_masses": {"300 K": [3.7, 3.7, 3.7, 4.0], "600 K": [4.9, 4.9, 5.0, 5.3], "900 K": [6.8, 6.8, 6.8, 7.3]}, "seebeck_mass_in_electron_masses": {"300 K": [6.6, 6.6, 6.6, 5.9], "600 K": [5.2, 5.2, 5.2, 4.9], "900 K": [4.7, 4.7, 4.7, 4.5]}, "highest_power_factor_over_relaxation_time_1e10_W_per_m_K2_s": {"300 K": 16, "600 K": 21, "900 K": 22}, "doping_at_that_power_factor_per_cm3": {"300 K": 7e+20, "600 K": 1e+21, "900 K": 1e+21}, "seebeck_coefficient_at_that_power_factor_microvolt_per_K": {"300 K": 175, "600 K": 202, "900 K": 240}, "gap_of_these_bands_eV": 4.51}, "structure": {"cell": {"a": 8.458, "b": 5.242, "c": 7.251}, "sites": [["As", "4c", 0.0722, 0.25, 0.1731], ["As", "4c", 0.2665, 0.25, 0.8044], ["O", "4c", 0.2495, 0.25, 0.0555], ["O", "4c", 0.4069, 0.25, 0.4434], ["O", "8d", 0.0846, 0.5045, 0.321]], "relaxed_in": "r²SCAN+rVV10", "starting_structure": "a measured one from the Crystallography Open Database"}, "ground_state": {"method": "r²SCAN+rVV10", "program": "our DFT code", "energy_above_hull_meV_per_atom": 0, "magnetic_order": "none"}, "notes_on_the_results": {"notes": ["The bands have a gap of 4.51 eV, against a gap of 4.51 eV without spin–orbit coupling.", "Within 0.3 eV of their top, the valence bands have maxima at the zone-boundary point k = (0, 0.5, 0.5) (one valley, shared by 2 bands), at the zone-boundary point k = (0.5, 0.5, 0.5) (one valley, 0.18 eV lower) and at the zone-boundary point k = (0, 0, 0.5) (one valley, 0.29 eV lower). Here k is in the reciprocal axes of the conventional cell. Valleys with a barrier of under 15 meV between them count as one. Where two bands cross, the interpolation can make the crossing look like a valley.", "The sums count the calculated bands' states within 1.2 eV of the band edges, with BoltzTraP2's limit on the Fermi function's argument (fd._FD_XMAX) set to 60. For the second set, our script finds the mean squared velocity at each energy in bins of 0.005 meV, on up to eight randomly shifted k-meshes.", "BoltzTraP2 interpolated the bands from 461 k-points that symmetry leaves distinct, and misses further points near the edges by about 1 meV. The crystal's lattice planes lie up to 8.5 Å apart, so each k-point near a band edge was put on a line of 12 across the zone, at right angles to those planes. As a check, the sums were repeated with lines of half as many, and with a Fourier series that is smoother from one line to the next, each time with other random shifts. That changes the given tables of Seebeck coefficients and conductivities by 3% or less, with a coefficient's size taken as at least 86 μV/K and at most 500.", "The highest power factor is sought among the dopings of 10¹⁷ to 10²¹ per cm³ that give the coefficient the carriers' own sign, and leave the Fermi level within 0.5 eV of the gap. At 600 and 900 K it is still rising at one of those limits.", "The remaining notes are on the crystal's structure and ground state.", "Only estimates put some other structures of this formula higher, so one may still be lower. They rest partly on a stored DFT result in ABINIT's r²SCAN, shifted by a fit to the scale of our DFT code's r²SCAN+rVV10, and partly on structures that a learned potential relaxed, and DFT didn't."]}, "run_times": {"this_property": ["Our DFT code, r²SCAN single point, 2 runs (24 atoms): 12 s (36 k-points) and 29 s (120 k-points) on 4 vCPUs (AMD EPYC).", "Our DFT code, r²SCAN single point with band energies, 3 runs (24 atoms, 36 k-points): from 8 s (bands at 27 k-points) to 12 s (bands at 66 k-points) on 16 vCPUs (AMD EPYC), summing to 31 s.", "Our DFT code, r²SCAN+SOC single point with band energies, 3 runs (24 atoms, 36 k-points): from 29 s (bands at 30 k-points) to 81 s (bands at 136 k-points) on 16 vCPUs (AMD EPYC), summing to 2.3 min.", "Our DFT code, r²SCAN+SOC single point with band energies, 2 runs (24 atoms, 36 k-points, bands at 144 k-points): 3.6 to 4.1 min each on 16 vCPUs (Intel Xeon).", "BoltzTraP2, band interpolation and Boltzmann transport, 3 runs (24 atoms, 18 bands): from 28 s (461 irreducible k-points) to 29 s (288 irreducible k-points) on 4 vCPUs (AMD EPYC), summing to 85 s.", "BoltzTraP2, band interpolation and search for valleys (24 atoms, 18 bands, 179 irreducible k-points): 2 s on 4 vCPUs (Intel Xeon).", "Together these used 3.0 vCPU-hours."]}}